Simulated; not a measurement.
{"formula": "MgSiN2", "space_group": "I-42d", "property": "Raman spectrum", "method": {"name": "harmonic modes at Γ, from force constants, Born charges and Raman tensors by perturbation theory in r²SCAN, with Placzek's formula for a powder's areas at 532 nm and 300 K, off resonance", "program": "The DFT code, with our own scripts for the modes, their symmetries and their areas", "known_error": "In our tests on 40 insulators, half of 110 measured Raman lines were met within 1.4%, and nine in ten within 7%; the line of largest area was the one that is measured strongest in 8 of 10 crystals (whose spectra we took from memory), and no efficiency was set against a measured one."}, "notes": ["Strongest means of largest area. Widths aren't calculated, and a narrow line may stand taller.", "Only a few kinds of bond are examined in naming a mode's motion, so it may also stretch others.", "Stability away from Γ wasn't calculated.", "The remaining notes are on the crystal's structure and ground state.", "The gap in r²SCAN is typically 20 to 30% too narrow, by our tests."], "values": {"lines_allowed_by_symmetry": 13, "strongest_line_cm-1": 631, "strongest_line_percent_of_area": 31, "strongest_line_efficiency_1e-9_per_cm_per_sr": 13, "total_efficiency_1e-9_per_cm_per_sr": 42, "lines": [{"frequency_cm-1": 301, "symmetry": "B2", "area_percent_of_strongest": 45, "kinetic_energy_and_motion": "Mg 68%, Si 21%"}, {"frequency_cm-1": 328, "symmetry": "B1", "area_percent_of_strongest": 3, "kinetic_energy_and_motion": "Mg 93%"}, {"frequency_cm-1": 331, "symmetry": "E", "area_percent_of_strongest": 13, "kinetic_energy_and_motion": "Mg 74%, N 23%"}, {"frequency_cm-1": 395, "symmetry": "E", "area_percent_of_strongest": 57, "kinetic_energy_and_motion": "Mg 64%, Si 25%"}, {"frequency_cm-1": 484, "symmetry": "E", "area_percent_of_strongest": 1, "kinetic_energy_and_motion": "N 70%, Mg 26%"}, {"frequency_cm-1": 520, "symmetry": "E", "area_percent_of_strongest": 1, "kinetic_energy_and_motion": "Si 68%, N 27%"}, {"frequency_cm-1": 570, "symmetry": "B2", "area_percent_of_strongest": 8, "kinetic_energy_and_motion": "N 73%, Si 25%"}, {"frequency_cm-1": 593, "symmetry": "B1", "area_percent_of_strongest": "<1", "kinetic_energy_and_motion": "Si 71%, N 22%"}, {"frequency_cm-1": 631, "symmetry": "A1", "area_percent_of_strongest": 100, "kinetic_energy_and_motion": "N 100%"}, {"frequency_cm-1": 727, "symmetry": "B1", "area_percent_of_strongest": 7, "kinetic_energy_and_motion": "N 75%, Si 25%; stretches Si–N"}, {"frequency_cm-1": 738, "symmetry": "E", "area_percent_of_strongest": 44, "kinetic_energy_and_motion": "N 53%, Si 47%; stretches Si–N"}, {"frequency_cm-1": 859, "symmetry": "E", "area_percent_of_strongest": 27, "kinetic_energy_and_motion": "N 82%, Si 18%; stretches Si–N"}, {"frequency_cm-1": 859, "symmetry": "B2", "area_percent_of_strongest": 15, "kinetic_energy_and_motion": "N 81%, Si 19%; stretches Si–N"}], "optical_modes_by_where_symmetry_allows_them": {"Raman": "A1 + 3B1", "Raman and infrared": "3B2 + 6E", "neither Raman nor infrared": "2A2"}, "mean_electronic_permittivity": 4.16}, "structure": {"cell": {"a": 4.592, "c": 8.012}, "sites": [["Mg", "4a", 0, 0, 0], ["Si", "4b", 0, 0, 0.5], ["N", "8d", 0.3126, 0.25, 0.125]], "relaxed_in": "r²SCAN", "starting_structure": "a calculated one from the Materials Project"}, "ground_state": {"method": "r²SCAN", "program": "dft", "energy_above_hull_meV_per_atom": 33, "magnetic_order": "none"}, "notes_on_the_results": {"notes": ["In the vibration at 631 cm⁻¹, with the largest move of an atom taken as 0.1 Å, the first-order changes of length include +0.05 Å for Si–N (1.75 Å long) and −0.07 Å for Mg–N (2.09 Å long).", "Polar modes are given at their transverse frequencies, with only the Raman area that is scattered within about 15 cm⁻¹ of those. Their longitudinal and oblique waves scatter at other frequencies, up to 1014 cm⁻¹, and are left out of the lines, the total and the shares.", "The remaining notes are on the crystal's structure and ground state.", "The crystal lies 33 meV per atom above another structure of this formula, one from the Materials Project in space group Pna2_1."]}, "run_times": {"this_property": ["r²SCAN DFPT Γ-point phonons, permittivity and Born charges with their ground state (8 atoms, 5×5×5 k-mesh, further k-points of its own for the field's response): 24 s on 4 vCPUs (AMD EPYC).", "r²SCAN DFPT Raman tensors and χ⁽²⁾ with their ground state (8 atoms, 4×4×4 k-mesh, 5×5×5 k-mesh for the density and further k-points of its own for the field's response): 13 s on 16 vCPUs (AMD EPYC).", "Together these used 5.1 vCPU-minutes."]}}